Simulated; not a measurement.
{"formula": "Tl2InUI6", "space_group": "R3", "property": "magnetic ground state among collinear orders", "method": {"name": "r²SCAN+U (U = 1 eV on uranium)", "program": "dft", "known_error": "On oxides and halides of Ce and uranium we have tested it on only two measured magnets, which are too few to give its error."}, "notes": ["The moments are spins alone, and a site's is that within a sphere whose radius is about 0.4 of its atom's shortest bond.", "The values with spin–orbit coupling rest on a further run, with no atom moved and the spins started along c. All the others leave it out. A small change in an actinide's spin doesn't show that the coupling matters little.", "The moments on uranium are the spins alone, without the orbital moment, which opposes the spin and is usually as large or larger. The real moments on uranium, and their order, may be quite different, or they may vanish.", "In our tests on UO₂, CeO₂ and CeF₃, the gap in r²SCAN+U was about 1 to 3 eV too narrow (against the measured gaps in Chen and Kaltsoyannis, J. Phys. Chem. C 126, 11426, 2022; Lukens et al., Chemical Science, 2023; and Itoh et al., Journal of Luminescence, 2009).", "With spin–orbit coupling a gap in r²SCAN+U is usually too narrow, so it needn't be nearer the real one than the gap without."], "caution": "Some of these results are doubtful; see the notes after them.", "values": {"magnetic_order": "ferromagnetic", "kind_of_order_is_decided_in_this_method": false, "net_moment_μB_per_formula_unit": 3.0, "magnetisation_T": 0.072, "site_moments_μB": {"U": 2.86}, "with_spin_orbit": {"sizes_of_spin_moments_μB": {"U": 2.75}, "net_spin_moment_μB_per_formula_unit": 2.9}, "without_it_on_the_same_k_points": {"sizes_of_spin_moments_μB": {"U": 2.86}, "net_spin_moment_μB_per_formula_unit": 3.0}, "list_of_orders": [{"order": "parallel spins", "energy_meV_per_magnetic_atom": 0}, {"order": "spins opposed in 2/3 of the U–U pairs at 8.66 Å and 1/3 at 8.98 Å", "energy_meV_per_magnetic_atom": 0.0}, {"order": "spins opposed in none of the U–U pairs at 8.66 Å and all at 8.98 Å", "energy_meV_per_magnetic_atom": 0.1}, {"order": "spins opposed in 2/3 of the U–U pairs at 8.66 Å and 2/3 at 8.98 Å", "energy_meV_per_magnetic_atom": 0.1}]}, "structure": {"cell": {"a": 8.664, "c": 22.364}, "sites": [["Tl", "3a", 0, 0, 0], ["Tl", "3a", 0, 0, 0.4885], ["In", "3a", 0, 0, 0.1964], ["U", "3a", 0, 0, 0.6888], ["I", "9b", 0.009, 0.3866, 0.4321], ["I", "9b", 0.0525, 0.6805, 0.268]], "relaxed_in": "r²SCAN+U (U = 1 eV on uranium)", "starting_structure": "a calculated one from the Alexandria database"}, "ground_state": {"method": "r²SCAN+U", "program": "dft", "energy_above_hull_meV_per_atom": 40}, "notes_on_the_results": {"notes": ["By their coarse meshes of k-points, the list's energies can be several meV off.", "The magnetic order is undecided, since the lowest states are too close to rank with confidence. One of them has opposed spins and no net moment, and the values are for another. The spins lie 8.7 Å or more apart and hardly couple, so they would be paramagnetic at all but the lowest temperatures.", "This is the lowest state found from five collinear starts. The list's distances and energies, per U, are from rougher runs with fewer k-points, on the structure relaxed from parallel spins. With the full k-points, and relaxed only where that promised a gain, the best other state lies 0.1 meV per U higher. The gap depends on the order: in r²SCAN+U and on the same k-points, another state, with opposed spins and no net moment, has a gap that is 0.17 eV wider. The list leaves out the state without moments, which lies at +2844.", "The electrons with a U may settle in several states, and this is the lowest that a search found in this cell."]}}